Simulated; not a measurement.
{"formula": "NaCo2(SeO4)2(OH)·H2O", "space_group": "Cm", "property": "electric field gradients and quadrupole couplings", "method": {"name": "r²SCAN+U (U = 2.3 eV on Co)", "program": "dft", "known_error": "In our tests on 74 crystals, none a known magnet or with a U, 83 quadrupole couplings lay typically 10% from the measured ones, but small ones can be far off, and in four salts with nearly degenerate d orbitals Fe's Mössbauer splittings were mostly 1.6 to 3 times too large."}, "notes": ["The gradients are for atoms at rest. Vzz is the tensor's principal value of largest size. A coupling is the size of eQVzz/h, for the isotope's tabulated quadrupole moment Q (Stone, IAEA, INDC(NDS)-0833, 2021). A site's number counts its element's sites in the structure's order.", "The gradients are those of the magnetic state, whose order, uneven filling of the orbitals or slight distortion can give a site a gradient or an asymmetry that the structure's symmetry forbids. Where it makes a site's atoms differ, the largest is given. An NQR line leaves out the hyperfine field of that order, which would split it.", "Our tests had no ²H. Where water or a CH₃, NH₃ or NH₄ group turns, a measured coupling is an average, and can be far smaller.", "The remaining notes are on the crystal's structure and ground state.", "In our tests on oxides, the gap in r²SCAN with a U missed measured ones by 0.5 eV on average, and was about as often too wide as too narrow.", "r²SCAN+U can choose the wrong magnetic order, or give one to a crystal that really has none."], "caution": "Some of these results are doubtful; see the notes after them.", "structure": {"cell": {"a": 8.902, "b": 6.393, "c": 7.54, "beta": 114.96}, "sites": [["Na", "2a", -0.0005, 0, -0.0016], ["Co", "4b", 0.2475, 0.2471, 0.5017], ["H", "2a", 0.1824, 0, 0.7195], ["H", "2a", 0.8096, 0, 0.2727], ["H", "2a", 0.9807, 0, 0.4855], ["Se", "2a", 0.4112, 0, 0.2041], ["Se", "2a", 0.5885, 0, 0.7957], ["O", "2a", 0.149, 0, 0.5788], ["O", "2a", 0.2651, 0, 0.9845], ["O", "2a", 0.3178, 0, 0.3568], ["O", "2a", 0.6852, 0, 0.6461], ["O", "2a", 0.734, 0, 0.0163], ["O", "2a", 0.8462, 0, 0.4149], ["O", "4b", 0.028, 0.2877, 0.2472], ["O", "4b", 0.4725, 0.2127, 0.7512]], "relaxed_in": "r²SCAN+U (U = 2.3 eV on Co)", "starting_structure": "a calculated one from the Materials Project"}, "values": {"sites": {"Na": {"Vzz_1e21_V_per_m2": -1.0, "asymmetry": 0.68, "Vzz_axis": "at 13° to its shortest bond (to O)", "isotope": "23Na", "quadrupole_coupling_size_MHz": 2.52, "highest_NQR_line_MHz": 1.36}, "Co": {"Vzz_1e21_V_per_m2": 9.52, "asymmetry": 0.87, "isotope": "59Co", "quadrupole_coupling_size_MHz": 96.7, "highest_NQR_line_MHz": 19.0}, "H1": {"Vzz_1e21_V_per_m2": 3.77, "asymmetry": 0.0, "isotope": "2H", "quadrupole_coupling_size_MHz": 0.261, "highest_NQR_line_MHz": 0.195}, "H2": {"Vzz_1e21_V_per_m2": 3.44, "asymmetry": 0.05, "isotope": "2H", "quadrupole_coupling_size_MHz": 0.238, "highest_NQR_line_MHz": 0.181}, "H3": {"Vzz_1e21_V_per_m2": 0.91, "asymmetry": 0.29, "isotope": "2H", "quadrupole_coupling_size_MHz": 0.063, "highest_NQR_line_MHz": 0.052}, "Se1": {"Vzz_1e21_V_per_m2": -4.89, "asymmetry": 0.64}, "Se2": {"Vzz_1e21_V_per_m2": -4.45, "asymmetry": 0.82}, "O1": {"Vzz_1e21_V_per_m2": 9.12, "asymmetry": 0.05, "isotope": "17O", "quadrupole_coupling_size_MHz": 5.65, "highest_NQR_line_MHz": 1.69}, "O2": {"Vzz_1e21_V_per_m2": 18.1, "asymmetry": 0.05, "isotope": "17O", "quadrupole_coupling_size_MHz": 11.2, "highest_NQR_line_MHz": 3.36}, "O3": {"Vzz_1e21_V_per_m2": 16.9, "asymmetry": 0.29, "isotope": "17O", "quadrupole_coupling_size_MHz": 10.5, "highest_NQR_line_MHz": 3.09}, "O4": {"Vzz_1e21_V_per_m2": 16.8, "asymmetry": 0.3, "isotope": "17O", "quadrupole_coupling_size_MHz": 10.4, "highest_NQR_line_MHz": 3.07}, "O5": {"Vzz_1e21_V_per_m2": 18.2, "asymmetry": 0.06, "isotope": "17O", "quadrupole_coupling_size_MHz": 11.2, "highest_NQR_line_MHz": 3.37}, "O6": {"Vzz_1e21_V_per_m2": 8.77, "asymmetry": 0.8, "isotope": "17O", "quadrupole_coupling_size_MHz": 5.43, "highest_NQR_line_MHz": 1.49}, "O7": {"Vzz_1e21_V_per_m2": 17.6, "asymmetry": 0.16, "isotope": "17O", "quadrupole_coupling_size_MHz": 10.9, "highest_NQR_line_MHz": 3.25}, "O8": {"Vzz_1e21_V_per_m2": 17.7, "asymmetry": 0.16, "isotope": "17O", "quadrupole_coupling_size_MHz": 11.0, "highest_NQR_line_MHz": 3.27}}}, "ground_state": {"method": "r²SCAN+U", "program": "dft", "energy_above_hull_meV_per_atom": 0, "magnetic_order": "antiferromagnetic"}, "notes_on_the_results": {"notes": ["Where the asymmetry is near 1, Vzz's sign and axis say little.", "The remaining notes are on the crystal's structure and ground state.", "The electrons with a U may settle in several states, and this is the lowest that a search found in this cell."]}, "run_times": {"this_property": ["r²SCAN+U single point with electric field gradients (36 atoms, 120 k-points, spin-polarised): 45 s on 16 vCPUs (AMD EPYC)."]}}